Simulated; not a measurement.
{"formula": "BaS", "space_group": "Pm-3m", "property": "band gap", "method": {"name": "HSE06, without phonons or spin–orbit coupling, but for the values that name the coupling", "program": "dft", "known_error": "In our tests on 150 semiconductors to which it gave 1 to 4 eV, HSE06 missed the measured gap by 0.3 eV on average, and was up to about 1 eV too narrow in ionic ones."}, "values": {"band_gap_eV": 2.43, "gap_type": "indirect", "valence_top_at": "M", "conduction_bottom_at": "Γ", "least_direct_gap_eV": 2.51, "least_direct_gap_at": "Γ", "band_gap_with_spin_orbit_eV": 2.42}, "measured": ["Measured on BaS (NaCl type, Fm-3m): band gap 3.81 eV (single crystal, 2 K, indirect, X conduction band to Gamma valence band).", "Measured on BaS (Fm-3m): optical gap 3.88 eV (at an unstated temperature).", "Measured on BaS (NaCl type, Fm-3m): smallest direct gap 3.94 eV (single crystal, 2 K, direct gap at X point)."], "structure": {"cell": {"a": 3.811}, "sites": [["Ba", "1a", 0, 0, 0], ["S", "1b", 0.5, 0.5, 0.5]], "relaxed_in": "r²SCAN+rVV10", "starting_structure": "a calculated one from the Materials Cloud three-dimensional crystals database, as copied in the data set Massive Atomic Diversity"}, "ground_state": {"method": "r²SCAN+rVV10", "program": "dft", "energy_above_hull_meV_per_atom": 158, "band_gap_eV": 1.87, "magnetic_order": "none"}, "notes_on_the_results": {"notes": ["The gap with spin–orbit coupling is HSE06's, less the 0.01 eV that the coupling takes from the gap in r²SCAN on this structure.", "In r²SCAN the coupling makes the gap direct.", "The remaining notes are on the crystal's structure and ground state.", "The crystal lies 158 meV per atom above another structure of this formula, a measured one (COD 9008600) in space group Fm-3m."]}, "run_times": {"this_property": ["HSE06 single point (2 atoms, 256 k-points): 4 s on 16 vCPUs (Intel Xeon).", "r²SCAN single point, 2 runs (2 atoms): 3 s (256 k-points) and 4 s (686 k-points) on 4 vCPUs (Intel Xeon 6975P-C).", "r²SCAN single point with band energies, 2 runs (2 atoms, 256 k-points): 4 s (bands at 20 k-points) and 5 s (bands at 72 k-points) on 4 vCPUs (Intel Xeon).", "r²SCAN+SOC single point with band energies (2 atoms, 256 k-points, with a search for the band edges over many further k-points): 5 s on 4 vCPUs (AMD EPYC).", "Together these used 2.5 vCPU-minutes.", "Of these, the runs added for a study of the band edges with spin–orbit coupling (methods run: r²SCAN, r²SCAN+SOC) used 84 vCPU-seconds.", "A calculation may also rest on runs that weren't added for it."]}}